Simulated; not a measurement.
{"formula": "Sc2HfN2", "space_group": "R-3m", "property": "electric field gradients and quadrupole couplings", "method": {"name": "r²SCAN", "program": "dft", "known_error": "In our tests on 74 crystals, none a known magnet or with a U, 83 quadrupole couplings lay typically 10% from the measured ones, but small ones can be far off, and in four salts with nearly degenerate d orbitals Fe's Mössbauer splittings were mostly 1.6 to 3 times too large."}, "notes": ["The gradients are for atoms at rest. Vzz is the tensor's principal value of largest size. A coupling is the size of eQVzz/h, for the isotope's tabulated quadrupole moment Q (Stone, IAEA, INDC(NDS)-0833, 2021).", "Spin–orbit coupling is left out, which can move the gradients at and beside Hf. In our tests it moved some heavy elements' by next to nothing, and Bi's in Bi₂Se₃ by over half.", "The gradients are those of the magnetic state, whose order, uneven filling of the orbitals or slight distortion can give a site a gradient or an asymmetry that the structure's symmetry forbids. Where it makes a site's atoms differ, the largest is given. An NQR line leaves out the hyperfine field of that order, which would split it."], "caution": "Some of these results are doubtful; see the notes after them.", "structure": {"cell": {"a": 3.211, "c": 23.782}, "sites": [["Sc", "6c", 0, 0, 0.2274], ["Hf", "3a", 0, 0, 0], ["N", "6c", 0, 0, 0.3877]], "relaxed_in": "r²SCAN", "starting_structure": "a calculated one from the Alexandria database"}, "values": {"sites": {"Sc": {"Vzz_1e21_V_per_m2": -0.51, "asymmetry": 0.0, "Vzz_axis": "along c", "isotope": "45Sc", "quadrupole_coupling_size_MHz": 2.71, "highest_NQR_line_MHz": 0.58}, "Hf": {"Vzz_1e21_V_per_m2": 1.15, "asymmetry": 0.0, "isotope": "177Hf", "quadrupole_coupling_size_MHz": 94.1, "highest_NQR_line_MHz": 20.2}, "N": {"Vzz_1e21_V_per_m2": 0.08, "asymmetry": 0.0, "isotope": "14N", "quadrupole_coupling_size_MHz": 0.038, "highest_NQR_line_MHz": 0.028}}}, "ground_state": {"method": "r²SCAN", "program": "dft", "energy_above_hull_meV_per_atom": 81, "magnetic_order": "antiferromagnetic"}, "notes_on_the_results": {"notes": ["At Hf and N, a coarser mesh of k-points may change the gradient by up to a quarter, or by 0.04 × 10²¹ V/m² where it is small.", "The remaining notes are on the crystal's structure and ground state.", "Only some starts reach its moments, and DFT often gives such a metal moments that the real one lacks, so this one's may not be real."]}, "run_times": {"this_property": ["r²SCAN single point with electric field gradients, 2 runs (5 atoms, spin-polarised): 37 s (3,200 k-points) and 66 s (6,272 k-points) on 16 vCPUs (AMD EPYC)."]}}